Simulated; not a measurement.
{"formula": "Rb2SrCuCl5", "space_group": "Cmc2_1", "property": "spin–orbit splittings at the band edges", "method": {"name": "r²SCAN with spin–orbit coupling", "program": "dft", "known_error": "In our tests on 11 semiconductors with no atom heavier than tellurium, r²SCAN's split-off energies were typically 5% under the measured ones (in Carrier and Wei, arXiv:cond-mat/0403409), while its gaps are usually too narrow, and its spin splittings have had only one test against measurement (Sakano et al., arXiv:1205.3005)."}, "notes": ["The bands, and so the gap, were made self-consistent with spin–orbit coupling, with no atom moved.", "Coordinates of k are in the reciprocal axes of the conventional cell.", "The remaining notes are on the crystal's structure and ground state.", "r²SCAN binds monovalent Cu in halides too weakly against divalent Cu and the metal, by 0.3 to 0.5 eV for each Cu atom in our tests against measurement. So it makes the real CuCl, CuBr and CuI unstable, and halides with less Cu too stable.", "r²SCAN+rVV10 puts Cu's and Ag's filled d levels too high, so such a compound's gap is typically 1 to 2 eV too narrow, and can close."], "structure": {"cell": {"a": 4.21, "b": 18.214, "c": 13.384}, "sites": [["Rb", "4a", 0, 0.1124, 0], ["Rb", "4a", 0, 0.1261, 0.3463], ["Sr", "4a", 0, 0.1859, 0.6591], ["Cu", "4a", 0, 0.4545, 0.2696], ["Cl", "4a", 0, 0.0287, 0.6906], ["Cl", "4a", 0, 0.2995, 0.0144], ["Cl", "4a", 0, 0.3212, 0.3094], ["Cl", "4a", 0, 0.3401, 0.6721], ["Cl", "4a", 0, 0.4932, 0.9232]], "relaxed_in": "r²SCAN+rVV10", "starting_structure": "a calculated one from the Alexandria database"}, "values": {"r²SCAN_gap_without_the_coupling_eV": 2.62, "r²SCAN_gap_with_the_coupling_eV": 2.57, "valence_top_at": "near k = (0.03, 0.86, 0)", "conduction_bottom_at": "Γ", "valence_spin_splitting_meV": 12, "valence_spin_splitting_coefficient_α_eV_Å": 0.14, "conduction_spin_splitting_meV": 0, "conduction_spin_splitting_coefficient_α_eV_Å": "under 0.05"}, "ground_state": {"method": "r²SCAN+rVV10", "program": "dft", "energy_above_hull_meV_per_atom": 39, "magnetic_order": "none"}, "notes_on_the_results": {"notes": ["Without the coupling, the valence edge at the zone-boundary point k = (0, 1, 0) has three levels within 102 meV. With it, the second pair of levels there lies 75 meV lower than the first, and the third 162 meV lower. The closest fit to one threefold level has a split-off energy of 103 meV. That doesn't count as a value, since without the coupling another level lies only 26 meV beyond them, and may be among those pairs.", "Without the coupling, the conduction edge isn't a threefold level that lies clear of the other bands, so it gets no split-off energy.", "Spins at the valence edge: the band's two branches lie 12 meV apart. The edge lies 0.063 Å⁻¹ from the zone-boundary point k = (0, 1, 0), where time reversal makes them meet, and 1.2 meV higher than the band there. Near that point they part by 2αk, with a linear coefficient α of 0.14 eV Å along [1 0 0] and next to nothing across it. The spins keep mostly to one axis, along [0 1 0]. Their component along it makes up 100% of their squared length, with each direction of k weighted by its splitting squared. Rashba's pattern makes up 50% of the spins' squared length, with the same weights.", "Spins at the conduction edge: the band's two branches lie within 1 meV of each other. Near Γ they have no splitting that is linear in k, or one with a coefficient under 0.05 eV Å. The fit gives about 0.020, which is too small to be resolved here."]}, "run_times": {"this_property": ["r²SCAN single point, 2 runs (18 atoms): 25 s (20 k-points) and 73 s (80 k-points) on 4 vCPUs (Intel Xeon).", "r²SCAN single point with band energies (18 atoms, 20 k-points, bands at 54 k-points): 29 s on 16 vCPUs (Intel Xeon).", "r²SCAN single point with band energies (18 atoms, 20 k-points, bands at 10 k-points): 53 s on 4 vCPUs (Intel Xeon).", "r²SCAN+SOC single point with band energies (18 atoms, 20 k-points, with a search for the band edges over many further k-points): 2.2 min on 16 vCPUs (Intel Xeon).", "Together these used 53 vCPU-minutes."]}}